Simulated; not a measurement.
{"formula": "Zn3NF3", "space_group": "Pm-3m", "property": "refractive index and optical absorption", "method": {"name": "r²SCAN by independent particles, moved to HSE06's gap, without excitons, local fields, phonons or spin–orbit coupling", "program": "dft", "known_error": "In our tests on 54 crystals with direct gaps over 1.2 eV, it missed the refractive index measured below the gap by 3% on average, while Abbe numbers were about a quarter too high, and absorption near the edge was often only half the measured."}, "notes": ["The onsets share the error of HSE06's gap. In our tests on 150 semiconductors to which it gave 1 to 4 eV, HSE06 missed the measured gap by 0.3 eV on average, and was up to about 1 eV too narrow in ionic ones.", "The remaining notes are on the crystal's structure and ground state.", "The gap in r²SCAN is typically 20 to 30% too narrow, by our tests."], "values": {"refractive_index_at_long_wavelengths": 1.88, "electronic_permittivity": 3.54, "refractive_index_at_589_nm": 1.92, "abbe_number": 31, "onset_of_direct_absorption_at_1_per_μm_eV": 4.49, "onset_above_band_gap_eV": 1.54, "onset_of_direct_absorption_at_10_per_μm_eV": 4.9, "direct_absorption_at_589_nm_per_μm": 0, "efficiency_of_an_ideal_solar_cell_0.5_μm_thick_by_direct_absorption_percent": 0.0}, "structure": {"cell": {"a": 4.242}, "sites": [["Zn", "3c", 0, 0.5, 0.5], ["N", "1b", 0.5, 0.5, 0.5], ["F", "3d", 0.5, 0, 0]], "relaxed_in": "r²SCAN", "starting_structure": "a calculated one from the Alexandria database"}, "ground_state": {"method": "r²SCAN", "program": "dft", "energy_above_hull_meV_per_atom": 50, "magnetic_order": "none"}, "notes_on_the_results": {"notes": ["Every transition is moved up by 0.95 eV, which makes the least direct gap 4.49 eV, as in HSE06. The band gap in HSE06 is 2.95 eV, and without phonons nothing is absorbed between the two.", "The transition across r²SCAN's least direct gap, at Γ, is allowed: its Kane energy 2|p|²/m is 8.89 eV, as a mean over polarisations. That is summed over the 3 transitions within about 0.03 eV of the lowest.", "Up to 11 eV, the mean ε₂, smoothed by 0.1 eV, has peaks of 4.3 at 7.4 eV and 5.4 at 8.6 eV.", "Sunlight (AM1.5G) offers 2.1 mA/cm² above the band gap of 2.95 eV, of which a film 500 nm thick on a mirror, with no reflection at its front, absorbs 0.0 by direct transitions. With only the radiative loss of a perfect absorber with that gap, a film's efficiency would be 0.0%. With so indirect a gap a real film also absorbs with a phonon's help, as silicon does, and could be far more efficient.", "The remaining notes are on the crystal's structure and ground state.", "The crystal lies 50 meV per atom above another structure of this formula, one from our own calculations in space group P-3m1."]}, "run_times": {"this_property": ["HSE06 single point with band energies (7 atoms, 108 k-points, bands at 1 k-point): 9 s on 16 vCPUs (AMD EPYC).", "r²SCAN single point with independent-particle optics (7 atoms, 256 k-points, 50 bands, k·p interpolation between the k-points): 16 s on 4 vCPUs (AMD EPYC).", "r²SCAN single point with independent-particle optics (7 atoms, 256 k-points, 1 k-point for the optics, 12 empty bands): 5 s on 4 vCPUs (AMD EPYC).", "Together these used 3.8 vCPU-minutes."]}}